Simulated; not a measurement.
{"formula": "ZrHTeI", "space_group": "R3m", "property": "spin–orbit splittings at the band edges", "method": {"name": "r²SCAN with spin–orbit coupling", "program": "dft", "known_error": "In our tests on 11 semiconductors with no atom heavier than tellurium, r²SCAN's split-off energies were typically 5% under the measured ones (in Carrier and Wei, arXiv:cond-mat/0403409), while its gaps are usually too narrow, and its spin splittings have had only one test against measurement (Sakano et al., arXiv:1205.3005)."}, "notes": ["The bands, and so the gap, were made self-consistent with spin–orbit coupling, with no atom moved.", "Coordinates of k are in the reciprocal axes of the conventional cell.", "The remaining notes are on the crystal's structure and ground state.", "The gap in r²SCAN+rVV10 is typically 20 to 30% too narrow, by our tests.", "With spin–orbit coupling a gap in r²SCAN+rVV10 is usually too narrow, so it needn't be nearer the real one than the gap without."], "structure": {"cell": {"a": 3.769, "c": 22.45}, "sites": [["Zr", "3a", 0, 0, 0], ["H", "3a", 0, 0, 0.3356], ["Te", "3a", 0, 0, 0.5807], ["I", "3a", 0, 0, 0.7593]], "relaxed_in": "r²SCAN+rVV10", "starting_structure": "a calculated one from the Alexandria database"}, "values": {"r²SCAN_gap_without_the_coupling_eV": 1.49, "r²SCAN_gap_with_the_coupling_eV": 1.28, "valence_top_at": "near k = (0.09, 0, 1.34)", "conduction_bottom_at": "near k = (0.16, 0.16, 0)", "valence_spin_splitting_meV": 250, "conduction_spin_splitting_meV": 32}, "ground_state": {"method": "r²SCAN+rVV10", "program": "dft", "energy_above_hull_meV_per_atom": 0, "magnetic_order": "none"}, "notes_on_the_results": {"notes": ["Without the coupling, neither edge is a threefold level that lies clear of the other bands, so no split-off energy is given.", "Spins at the valence edge: the band's two branches lie 254 meV apart. The edge lies 0.180 Å⁻¹ from the zone-boundary point k = (0, 0, 1.5), where time reversal makes them meet, and 338 meV higher than the band there. That is more than the splitting, so the edge has been moved by something else, and no linear coefficient describes it. Close to that point the band's branches part by 2αk, with α of 2.33 eV Å across [0 0 1] and next to nothing along it, which doesn't count as the edge's.", "Spins at the conduction edge: the band's two branches lie 32 meV apart. The edge is a valley away from the k-points at which time reversal makes them meet, so it has no linear coefficient."]}, "run_times": {"this_property": ["r²SCAN single point, 2 runs (4 atoms): 4 s (400 k-points) and 5 s (100 k-points) on 4 vCPUs (AMD EPYC).", "r²SCAN single point with band energies, 4 runs (4 atoms, 100 k-points): from 5 s (bands at 19 k-points) to 8 s (bands at 96 k-points) on 4 vCPUs (AMD EPYC), summing to 25 s.", "r²SCAN+SOC single point with band energies (4 atoms, 100 k-points, with a search for the band edges over many further k-points): 6 s on 16 vCPUs (AMD EPYC).", "Together these used 3.9 vCPU-minutes."]}}